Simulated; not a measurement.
{"material": "amorphous Hf₈₁Si₁₀Zr₉ oxide", "nominal_atomic_percent": {"Hf": 27.0, "O": 66.67, "Si": 3.33, "Zr": 3.0}, "how_its_cells_were_made": "The learned potential PET-MAD-S 1.6 cooled 6 melts of about 100 atoms (starting temperature 4200 to 4500 K) at 92 to 98 K/ps, with its pressure corrected to DFT's, to 45% of their starting temperature, and then to 300 K in a few ps. VASP, in r²SCAN+rVV10 without spin, then relaxed each glass's atoms and volume at 0 K. Springs kept the hot anions from pairing. So fast a quench leaves more disorder than a real glass has, and the composition may really crystallise or unmix.", "cell": "Number 3 of 6. One cell's values scatter about the glass's.", "atoms_in_the_cell": {"Hf": 27, "O": 66, "Si": 3, "Zr": 3}, "structure": {"method": "A learned potential's quench, last relaxed in r²SCAN+rVV10 by our DFT code.", "cubic_cell_side_angstrom": 10.599, "positions_angstrom": {"Hf": [[5.66, 6.75, 4.31], [0.82, 1.71, 6.09], [10.41, 2.03, 10.16], [5.18, 1.17, 5.39], [1.55, 7.16, 3.59], [8.54, 2.95, 7.64], [5.54, 7.02, 9.78], [8.3, 8.37, 4.22], [8.96, 10.45, 7.37], [0.3, 4.97, 5.74], [2.99, 4.56, 9.83], [6.42, 8.44, 6.94], [3.35, 4.27, 4.35], [0.17, 4.48, 2.2], [7.3, 3.88, 0.33], [7.75, 9.94, 0.22], [5.77, 4.48, 6.9], [2.76, 10.56, 3.57], [0.5, 8.27, 6.33], [3.34, 6.66, 7.25], [7.75, 4.28, 3.88], [10.41, 0.87, 2.5], [8.55, 6.77, 1.32], [5.63, 9.22, 2.29], [8.93, 7.25, 8.61], [5.24, 1.94, 2.17], [2.72, 10.14, 0.5]], "O": [[7.72, 4.06, 6.14], [4.57, 8.2, 8.4], [1.71, 6.52, 5.76], [0.34, 2.59, 1.52], [3.9, 4.5, 2.3], [4.63, 5.47, 8.49], [9.93, 1.36, 8.32], [9.25, 1.54, 5.83], [4.3, 2.53, 4.06], [1.53, 0.85, 10.09], [5.84, 4.78, 4.71], [10.01, 6.44, 6.99], [10.24, 7.78, 4.48], [5.36, 10.32, 6.92], [8.84, 8.23, 10.49], [5.13, 2.61, 6.82], [10.55, 6.69, 1.97], [1.53, 4.89, 0.66], [1.95, 8.57, 10.18], [3.47, 1.24, 1.58], [7.92, 8.6, 2.16], [1.46, 3.11, 9.36], [3.62, 6.38, 3.84], [8.84, 4.65, 1.62], [6.93, 6.77, 8.22], [5.67, 2.67, 0.22], [8.92, 3.32, 9.79], [2.07, 6.03, 8.86], [7.37, 1.36, 7.42], [1.47, 5.04, 3.64], [1.13, 1.2, 4.08], [3.82, 0.41, 9.3], [5.99, 8.71, 0.22], [2.09, 8.87, 4.38], [1.29, 10.23, 1.99], [7.34, 7.14, 5.65], [3.66, 9.25, 2.03], [9.9, 6.17, 9.98], [6.72, 3.48, 2.32], [6.92, 1.64, 4.49], [7.66, 9.19, 8.46], [5.28, 7.03, 2.25], [4.86, 0.2, 3.56], [4.12, 5.99, 0.29], [3.8, 2.83, 9.11], [4.79, 7.46, 6.04], [9.47, 0.52, 0.68], [1.8, 3.41, 5.47], [3.85, 4.96, 6.21], [7.66, 6.32, 3.29], [6.52, 0.34, 1.66], [7.17, 0.85, 9.77], [9.71, 4.75, 4.18], [2.27, 8.46, 7.27], [10.42, 3.47, 6.93], [6.72, 3.67, 8.64], [8.99, 10.49, 3.71], [9.06, 2.39, 3.39], [7.95, 9.55, 5.88], [0.22, 10.27, 6.23], [2.46, 6.99, 1.8], [3.26, 0.35, 5.59], [10.09, 8.78, 8.04], [2.16, 1.22, 7.6], [6.2, 8.73, 4.12], [7.02, 5.87, 0.18]], "Si": [[2.51, 1.78, 9.1], [3.89, 6.13, 2.0], [8.47, 1.28, 4.43]], "Zr": [[1.11, 6.86, 0.05], [5.74, 1.76, 8.84], [3.42, 10.03, 7.46]]}}, "density": {"method": "The volume that VASP's r²SCAN+rVV10 gave after the learned potential's quench.", "known_error": "It was 4% from the measured density (root mean square) in 45 oxide glasses and dense films.", "g_per_cm3": 8.69}, "thermal_conductivity": {"method": "Calculated by the harmonic theory of Allen and Feldman, in r²SCAN+rVV10 without spin, by our plane-wave PAW DFT code. That relaxed the cell's atoms again at its volume, to 0.003 eV/Å, and found its force constants by perturbation theory, at 500 eV and Γ. They were interpolated to 4×4×4 wavevectors, with the long-ranged forces of the Born charges. A mode's diffusivity sums its couplings to the others by the heat flux, and we gave that sum's delta function a Gaussian's standard deviation of 1.2 meV, which is four spacings of the lower half of the modes. The modes have Bose–Einstein statistics, and the structure is frozen at every temperature. Anharmonicity, the long free paths of sound waves, any electrons' heat and a film's interfaces are left out.", "known_error": "It usually reads low, and it failed its check on films. For about 55 bulk oxide glasses at room temperature, it gave a median 0.8 of the measured value, and 0.65 to 1.1 for eight in ten. About a quarter of those were measured as diffusivities, which we multiplied by our own heat capacities. For 19 oxide and nitride films the median was 0.8 too, but that range was 0.5 to 1.6, and it predicted the changes between one laboratory's films no better than assuming none. In–Zn and In–Ga–Zn oxides read 0.45 to 0.75, and no oxide of Hf or Zr could be checked. Other temperatures are nearly unchecked, and the cold values can be much lower still, as Si₃N₄'s was at 100 K.", "at_300_k_w_per_m_k": 0.824, "along_x_y_and_z_at_300_k_w_per_m_k": [0.818, 0.817, 0.837], "by_temperature_w_per_m_k": {"100 K": 0.394, "150 K": 0.549, "200 K": 0.669, "250 K": 0.759, "300 K": 0.824, "400 K": 0.906, "500 K": 0.952, "600 K": 0.98}}, "dielectric_response": {"method": "Perturbation theory in r²SCAN+rVV10 by our DFT code, on a shifted 2×2×2 mesh, with the ions' part from the harmonic modes at Γ. One soft mode can dominate that part in a cell.", "known_error": "These weren't themselves checked against measurements. In 356 oxide cells both constants were a median 2% above those of a method in VASP, whose static constant erred by about 25% against measured oxides. That one was 1.6 to 1.8 times too high for five of nine films with much La or Zr, and only 0.4 to 0.6 of the four highest measured constants, those of Nb₂O₅, SrTa₂O₆, LaLuO₃ and a bismuth borate.", "electronic_dielectric_constant": 4.31, "static_dielectric_constant": 18.8, "mean_born_charges_e": {"Hf": 4.99, "O": -2.43, "Si": 3.51, "Zr": 5.02}}, "run_times": ["r²SCAN+rVV10 relaxation, perturbation theory with a field and Allen–Feldman sums in our DFT code (99 atoms): 712 s on 16 vCPUs (AMD EPYC)."]}